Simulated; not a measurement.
{"material": "amorphous La₀.₇Al₀.₃O₀.₉₁N₀.₃₉ on monolayer MoTe₂", "family": "amorphous insulators on monolayer channels", "design": {"channel": "MoTe2", "host": "La", "guest": "Al", "share": 0.3, "nitrogen": 0.3}, "what": "one periodic stack of amorphous La₀.₇Al₀.₃O₀.₉₁N₀.₃₉ and monolayer MoTe₂, with two interfaces", "formula": "Al18La42Mo12H8N24O58Te24", "method": "A stack is periodic, with one perfect trigonal prismatic sheet of 12 formula units between the two faces of a film of the insulator. The film was melted and quenched alone by the learned potential PET-MAD, with every mass set to 25 u, and four hydrogens on each face, which extra anions balance (two H₂O in an oxide). Restraints kept it within 21 Å, the anions apart, and each hydrogen on an anion near its face. That potential, with D3's dispersion, laid the sheet on the film and set the stack's height. Then r²SCAN+rVV10 relaxed its atoms for up to about eight steps at Γ, and r²SCAN at one other k-point lined up the sheet and the film's middle by the potentials at their atoms. The insulator's edges are medians over 6 cells of the glass alone, which PET-MAD quenched and r²SCAN relaxed. They are from PBE0 with 1/ε∞ of exact exchange, in one snapshot of PET-MAD's zero-point and 300 K vibrations. The sheet is cut from the 2H crystal, as r²SCAN+rVV10 relaxes that. Its edges are the free sheet's in HSE06, each moved as spin–orbit coupling moves r²SCAN's. The code is our DFT code, but for the crystal, the spin–orbit shifts and the glass's ε∞, which are VASP's.", "check_against_measurements": {"summary": "This method failed its check, against 20 barriers for holes by photoemission on MoS₂ and WS₂ of one or more layers. A change of insulator was 1.31 eV off (root mean square), where 0.5 was allowed and predicting no change gives 1.28. The values were 1.0 eV off, and the worst, one each of TiO₂ and ZnO, 2.5 eV. Three changes of channel on silica were 0.95 eV off, against 0.57. Six conduction edges by internal photoemission were from 0.4 eV too low to 1.4 eV too high. These figures are from before hydrogen was tethered to the anions in the melt. The channel's gap, which the barrier for electrons subtracts, is unchecked, as are the density, the permittivity and the bonds.", "properties": {}}, "caveats": ["The barriers rest on the dipoles of the film's faces, which the potential and the assumed amount of hydrogen set, and the standard errors leave that out. The potential feels no long-range field, and nothing keeps a film unpolarised. So a stack's barriers are for the film's middle, between faces whose own can differ by 2 eV. An insulator that is grown on a sheet may meet it quite differently, and its screening of the sheet's gap isn't included.", "A stack has a gap if r²SCAN gives it over 0.3 eV at its one k-point. The others are averaged in, and the mean is unsound if they are the majority.", "By our own rule, a cell is partly crystallised if its cations' strongest Bragg peak is over half a perfect crystal's. Glassy ones have 0.15 to 0.4 of it, and some lie between.", "The hybrid's gaps of these glasses can miss those of real films by about 2 eV either way. Silica's is 9.9 eV against a measured 8.9 (Afanas'ev and Stesmans, 2000).", "The quick quench leaves defects in some films, such as molecules of water, or silicon with under four anions."], "this_stack": {"electron_barrier_ev": 2.55, "hole_barrier_ev": -0.308, "r2scan_gap_at_one_k_point_ev": 0.302}, "mean_of_all_stacks": {"electron_barrier_ev": null, "hole_barrier_ev": null, "percent_with_a_gap": 25.0}, "partly_crystallised": false, "strongest_bragg_peak_of_the_cations": 0.306, "closest_pair_across_without_hydrogen": {"atoms": "Te–O", "angstrom": 2.99}, "hydrogens_on_no_anion": 0, "oxygens_with_two_or_more_hydrogens": 0, "quench_ps": 15.6, "structure_from_learned_potential": {"lattice_angstrom": [[12.271, 0.0, 0.0], [-6.135, 10.627, 0.0], [0.0, 0.0, 26.042]], "sites_fractional": [["Mo", 0.1421, 0.6272, 0.0643], ["Te", 0.813, 0.2948, 0.9948], ["Te", 0.8125, 0.2933, 0.1345], ["Mo", 0.3129, 0.9617, 0.065], ["Te", 0.9781, 0.6272, 0.9947], ["Te", 0.9786, 0.6271, 0.1358], ["Mo", 0.1456, 0.126, 0.0657], ["Te", 0.8106, 0.7943, 0.9968], ["Te", 0.8114, 0.7942, 0.1356], ["Mo", 0.3123, 0.4631, 0.0667], ["Te", 0.979, 0.1257, 0.996], ["Te", 0.9791, 0.1276, 0.1329], ["Mo", 0.4798, 0.7938, 0.065], ["Te", 0.1454, 0.4611, 0.9957], ["Te", 0.1413, 0.4603, 0.1334], ["Mo", 0.4753, 0.2918, 0.0658], ["Te", 0.1417, 0.9552, 0.9979], ["Te", 0.143, 0.957, 0.1333], ["Mo", 0.6442, 0.6308, 0.0661], ["Te", 0.3097, 0.2955, 0.9983], ["Te", 0.3112, 0.2932, 0.1355], ["Mo", 0.8119, 0.9598, 0.0659], ["Te", 0.477, 0.6262, 0.996], ["Te", 0.4792, 0.6297, 0.1355], ["Mo", 0.647, 0.1308, 0.0643], ["Te", 0.3124, 0.7945, 0.9954], ["Te", 0.3107, 0.7919, 0.1321], ["Mo", 0.8184, 0.4611, 0.0653], ["Te", 0.4767, 0.1283, 0.9952], ["Te", 0.4814, 0.1286, 0.1331], ["Mo", 0.974, 0.7891, 0.0658], ["Te", 0.646, 0.46, 0.9996], ["Te", 0.6487, 0.4612, 0.1323], ["Mo", 0.977, 0.2935, 0.0643], ["Te", 0.6474, 0.9626, 0.997], ["Te", 0.6451, 0.9628, 0.1336], ["O", 0.0801, 0.1215, 0.5627], ["La", 0.812, 0.2571, 0.4749], ["O", 0.3057, 0.4256, 0.5566], ["N", 0.0763, 0.3417, 0.3256], ["La", 0.9855, 0.1273, 0.4126], ["O", 0.4253, 0.3919, 0.4515], ["O", 0.0147, 0.7533, 0.3691], ["O", 0.628, 0.6364, 0.5068], ["La", 0.9475, 0.0302, 0.7349], ["O", 0.4756, 0.3483, 0.8868], ["N", 0.7659, 0.1072, 0.4031], ["N", 0.429, 0.9801, 0.5861], ["N", 0.2212, 0.792, 0.2873], ["La", 0.9162, 0.2633, 0.6677], ["N", 0.7105, 0.55, 0.7933], ["O", 0.735, 0.8302, 0.5812], ["La", 0.1806, 0.9443, 0.4264], ["La", 0.5351, 0.6147, 0.4249], ["O", 0.5221, 0.3573, 0.7194], ["La", 0.1445, 0.4798, 0.5635], ["O", 0.6897, 0.0659, 0.6624], ["La", 0.4105, 0.9435, 0.2483], ["O", 0.2488, 0.6237, 0.3475], ["La", 0.6817, 0.9974, 0.5759], ["La", 0.7946, 0.9393, 0.8641], ["La", 0.0166, 0.1777, 0.2629], ["N", 0.961, 0.4196, 0.4214], ["N", 0.5539, 0.6308, 0.8628], ["La", 0.8384, 0.8358, 0.504], ["O", 0.5223, 0.816, 0.6288], ["N", 0.916, 0.4506, 0.2681], ["O", 0.048, 0.8404, 0.567], ["La", 0.2036, 0.8949, 0.8479], ["O", 0.0474, 0.8071, 0.6944], ["O", 0.8062, 0.603, 0.6472], ["Al", 0.1557, 0.1083, 0.3355], ["O", 0.6868, 0.2164, 0.5627], ["O", 0.329, 0.08, 0.6951], ["Al", 0.9826, 0.174, 0.5339], ["La", 0.478, 0.6456, 0.2975], ["La", 0.1606, 0.2066, 0.8274], ["O", 0.3644, 0.2365, 0.585], ["O", 0.0242, 0.59, 0.5805], ["La", 0.4094, 0.6867, 0.8292], ["La", 0.5861, 0.06, 0.811], ["O", 0.2889, 0.0629, 0.5009], ["Al", 0.892, 0.189, 0.8008], ["O", 0.5646, 0.8957, 0.8717], ["Al", 0.3645, 0.3285, 0.3897], ["O", 0.876, 0.8034, 0.8501], ["Al", 0.3145, 0.7879, 0.3451], ["N", 0.7575, 0.0193, 0.7824], ["Al", 0.7128, 0.9772, 0.4517], ["La", 0.8585, 0.832, 0.3535], ["N", 0.4474, 0.5097, 0.6433], ["O", 0.8404, 0.2989, 0.8112], ["N", 0.8414, 0.0524, 0.5023], ["O", 0.3587, 0.6276, 0.461], ["O", 0.9578, 0.5594, 0.7568], ["N", 0.2899, 0.4947, 0.2512], ["La", 0.6221, 0.8604, 0.7125], ["N", 0.3614, 0.4642, 0.3574], ["O", 0.2894, 0.7981, 0.6689], ["O", 0.65, 0.6836, 0.3416], ["O", 0.4564, 0.8568, 0.7647], ["Al", 0.4289, 0.1986, 0.7384], ["O", 0.9554, 0.2778, 0.5719], ["Al", 0.0983, 0.8236, 0.3094], ["N", 0.6253, 0.2438, 0.4371], ["O", 0.1051, 0.0203, 0.6612], ["La", 0.7383, 0.3823, 0.7617], ["O", 0.3716, 0.2177, 0.7971], ["O", 0.6842, 0.515, 0.432], ["O", 0.5232, 0.1216, 0.2957], ["O", 0.7587, 0.439, 0.3519], ["O", 0.5679, 0.4821, 0.2544], ["O", 0.0832, 0.2819, 0.4841], ["La", 0.9024, 0.7332, 0.7697], ["N", 0.3446, 0.8877, 0.4023], ["O", 0.9311, 0.0839, 0.6483], ["Al", 0.3071, 0.7978, 0.7366], ["N", 0.2441, 0.1083, 0.8828], ["N", 0.0142, 0.2546, 0.7475], ["O", 0.2221, 0.6291, 0.7444], ["La", 0.0636, 0.6317, 0.6754], ["O", 0.1203, 0.7353, 0.4819], ["Al", 0.0883, 0.1384, 0.6302], ["La", 0.4965, 0.6437, 0.5732], ["O", 0.3179, 0.6933, 0.5706], ["O", 0.5927, 0.2568, 0.8444], ["La", 0.1827, 0.4742, 0.4089], ["N", 0.9793, 0.0463, 0.3269], ["La", 0.7944, 0.4518, 0.5905], ["O", 0.4043, 0.0297, 0.8541], ["La", 0.5137, 0.1938, 0.5169], ["La", 0.9256, 0.5896, 0.4259], ["O", 0.2681, 0.4467, 0.8079], ["N", 0.2267, 0.2276, 0.2835], ["La", 0.8644, 0.3188, 0.3406], ["O", 0.4668, 0.843, 0.3133], ["Al", 0.2433, 0.3808, 0.3064], ["La", 0.2636, 0.2512, 0.5006], ["N", 0.7893, 0.8071, 0.7127], ["O", 0.7719, 0.3427, 0.6705], ["Al", 0.3848, 0.8249, 0.6144], ["La", 0.7149, 0.6104, 0.882], ["O", 0.7112, 0.8373, 0.4337], ["O", 0.2037, 0.2887, 0.6494], ["N", 0.2106, 0.1813, 0.401], ["O", 0.23, 0.8744, 0.7613], ["O", 0.2034, 0.687, 0.8509], ["O", 0.1831, 0.9823, 0.3323], ["N", 0.9598, 0.1366, 0.8535], ["O", 0.1111, 0.4701, 0.6518], ["N", 0.8573, 0.621, 0.5129], ["Al", 0.6306, 0.3711, 0.3973], ["La", 0.4376, 0.254, 0.2749], ["La", 0.8969, 0.8239, 0.6335], ["La", 0.4789, 0.4585, 0.8039], ["O", 0.6198, 0.4056, 0.5413], ["O", 0.5768, 0.9515, 0.4861], ["La", 0.1309, 0.5619, 0.2664], ["O", 0.9775, 0.9309, 0.4339], ["N", 0.9474, 0.7714, 0.2744], ["O", 0.4877, 0.3105, 0.3614], ["O", 0.5548, 0.1639, 0.7429], ["O", 0.3118, 0.0627, 0.2284], ["La", 0.8013, 0.5453, 0.2731], ["O", 0.4843, 0.6259, 0.7463], ["Al", 0.6875, 0.5332, 0.4996], ["Al", 0.3446, 0.3597, 0.6116], ["La", 0.5489, 0.0581, 0.3786], ["O", 0.1033, 0.9982, 0.7726], ["La", 0.6236, 0.5668, 0.6933], ["La", 0.2474, 0.0079, 0.5922], ["La", 0.3544, 0.8065, 0.4853], ["Al", 0.0205, 0.7008, 0.5363], ["Al", 0.1727, 0.9609, 0.7182], ["La", 0.5661, 0.1472, 0.6519], ["La", 0.2705, 0.4744, 0.7076], ["La", 0.0765, 0.5033, 0.8098], ["Al", 0.4136, 0.184, 0.8598], ["H", 0.2287, 0.0376, 0.2409], ["H", 0.3038, 0.4611, 0.2177], ["H", 0.9509, 0.8102, 0.2393], ["H", 0.555, 0.4943, 0.2188], ["H", 0.4239, 0.3543, 0.9132], ["H", 0.2205, 0.1056, 0.9203], ["H", 0.5317, 0.896, 0.9053], ["H", 0.6438, 0.2947, 0.8742]]}, "structure_after_r2scan": {"lattice_angstrom": [[12.271, 0.0, 0.0], [-6.135, 10.627, 0.0], [0.0, 0.0, 26.042]], "sites_fractional": [["Mo", 0.1968, 0.5602, 0.0587], ["Te", 0.8658, 0.2248, 0.9885], ["Te", 0.8656, 0.2259, 0.1303], ["Mo", 0.3664, 0.8925, 0.0603], ["Te", 0.0324, 0.5589, 0.9889], ["Te", 0.0343, 0.5565, 0.131], ["Mo", 0.1948, 0.0594, 0.0636], ["Te", 0.8672, 0.7273, 0.9953], ["Te", 0.8631, 0.7213, 0.1308], ["Mo", 0.3656, 0.394, 0.0603], ["Te", 0.0288, 0.0558, 0.9916], ["Te", 0.0305, 0.0607, 0.1326], ["Mo", 0.5286, 0.7242, 0.0606], ["Te", 0.1952, 0.3882, 0.9901], ["Te", 0.1939, 0.3898, 0.1272], ["Mo", 0.5327, 0.2268, 0.0611], ["Te", 0.1961, 0.8925, 0.9937], ["Te", 0.1964, 0.8886, 0.13], ["Mo", 0.6939, 0.5588, 0.0611], ["Te", 0.3622, 0.2218, 0.9947], ["Te", 0.3679, 0.2313, 0.1305], ["Mo", 0.868, 0.8946, 0.0633], ["Te", 0.5284, 0.5604, 0.9911], ["Te", 0.5285, 0.5606, 0.1301], ["Mo", 0.7012, 0.0635, 0.0605], ["Te", 0.3651, 0.7266, 0.9899], ["Te", 0.3626, 0.7253, 0.1294], ["Mo", 0.8725, 0.3933, 0.0598], ["Te", 0.5329, 0.0616, 0.9916], ["Te", 0.5341, 0.0615, 0.1284], ["Mo", 0.0311, 0.7187, 0.0618], ["Te", 0.7002, 0.3937, 0.992], ["Te", 0.7046, 0.3939, 0.1281], ["Mo", 0.0256, 0.2199, 0.0598], ["Te", 0.7007, 0.8924, 0.9935], ["Te", 0.6965, 0.893, 0.1298], ["O", 0.0651, 0.1366, 0.5658], ["La", 0.7999, 0.273, 0.4758], ["O", 0.2907, 0.4393, 0.5588], ["N", 0.0733, 0.3718, 0.3186], ["La", 0.9703, 0.1437, 0.4154], ["O", 0.4105, 0.4082, 0.4529], ["O", 0.9831, 0.7549, 0.362], ["O", 0.6173, 0.6531, 0.508], ["La", 0.9402, 0.0487, 0.7384], ["O", 0.4441, 0.363, 0.89], ["N", 0.7504, 0.1231, 0.4053], ["N", 0.4151, 0.9958, 0.5864], ["N", 0.2077, 0.8107, 0.2898], ["La", 0.8998, 0.2785, 0.672], ["N", 0.6972, 0.565, 0.7964], ["O", 0.7231, 0.8465, 0.5833], ["La", 0.1658, 0.9601, 0.4281], ["La", 0.5271, 0.6291, 0.4265], ["O", 0.5062, 0.3765, 0.7237], ["La", 0.129, 0.4915, 0.5645], ["O", 0.6759, 0.0816, 0.6647], ["La", 0.3925, 0.9567, 0.2483], ["O", 0.2529, 0.6506, 0.3504], ["La", 0.6678, 0.0147, 0.577], ["La", 0.7721, 0.9392, 0.8598], ["La", 0.0063, 0.1977, 0.2611], ["N", 0.9534, 0.4336, 0.42], ["N", 0.5635, 0.6692, 0.8665], ["La", 0.8257, 0.8516, 0.5051], ["O", 0.5079, 0.8317, 0.6293], ["N", 0.9126, 0.4836, 0.2721], ["O", 0.0315, 0.8549, 0.5665], ["La", 0.178, 0.914, 0.8453], ["O", 0.0389, 0.8221, 0.6931], ["O", 0.7984, 0.6187, 0.6506], ["Al", 0.1411, 0.1294, 0.3362], ["O", 0.6721, 0.2313, 0.5658], ["O", 0.3156, 0.098, 0.6968], ["Al", 0.9676, 0.1889, 0.5369], ["La", 0.459, 0.6773, 0.3077], ["La", 0.1422, 0.2412, 0.8341], ["O", 0.3503, 0.2516, 0.5866], ["O", 0.0122, 0.6054, 0.581], ["La", 0.3951, 0.709, 0.8297], ["La", 0.5718, 0.0822, 0.815], ["O", 0.2728, 0.0786, 0.5016], ["Al", 0.8716, 0.2006, 0.8055], ["O", 0.557, 0.918, 0.8744], ["Al", 0.352, 0.3449, 0.3911], ["O", 0.8766, 0.8134, 0.8512], ["Al", 0.3006, 0.812, 0.3478], ["N", 0.7451, 0.0327, 0.784], ["Al", 0.6986, 0.9917, 0.4529], ["La", 0.8467, 0.8553, 0.3525], ["N", 0.4357, 0.529, 0.6442], ["O", 0.797, 0.2908, 0.8133], ["N", 0.8289, 0.0677, 0.5032], ["O", 0.3496, 0.6425, 0.4621], ["O", 0.9433, 0.5688, 0.7566], ["N", 0.3018, 0.5293, 0.2507], ["La", 0.6139, 0.8812, 0.7131], ["N", 0.351, 0.4792, 0.3577], ["O", 0.277, 0.8137, 0.6694], ["O", 0.6425, 0.6964, 0.3364], ["O", 0.4461, 0.8759, 0.7655], ["Al", 0.4111, 0.2162, 0.7411], ["O", 0.9371, 0.2893, 0.5757], ["Al", 0.0829, 0.8447, 0.3071], ["N", 0.6125, 0.2593, 0.4414], ["O", 0.0918, 0.0352, 0.6633], ["La", 0.7212, 0.3963, 0.7617], ["O", 0.3452, 0.2364, 0.7979], ["O", 0.6685, 0.5298, 0.4337], ["O", 0.5051, 0.1331, 0.2953], ["O", 0.746, 0.4478, 0.3568], ["O", 0.5994, 0.4459, 0.2373], ["O", 0.0688, 0.299, 0.4881], ["La", 0.8919, 0.7462, 0.7675], ["N", 0.3312, 0.9098, 0.405], ["O", 0.9222, 0.1043, 0.6537], ["Al", 0.297, 0.8152, 0.7368], ["N", 0.2195, 0.125, 0.8841], ["N", 0.0052, 0.2772, 0.7568], ["O", 0.2143, 0.6473, 0.7459], ["La", 0.0517, 0.6457, 0.675], ["O", 0.1064, 0.7517, 0.4818], ["Al", 0.0771, 0.1556, 0.6332], ["La", 0.481, 0.661, 0.5726], ["O", 0.3024, 0.7081, 0.5713], ["O", 0.5657, 0.279, 0.8455], ["La", 0.176, 0.4874, 0.4094], ["N", 0.9653, 0.0728, 0.3273], ["La", 0.7821, 0.4641, 0.5918], ["O", 0.3825, 0.0499, 0.8543], ["La", 0.4991, 0.2084, 0.5201], ["La", 0.9119, 0.6029, 0.4252], ["O", 0.2561, 0.4734, 0.8161], ["N", 0.2138, 0.2449, 0.2819], ["La", 0.8571, 0.3364, 0.3406], ["O", 0.4556, 0.874, 0.3162], ["Al", 0.2399, 0.4035, 0.3031], ["La", 0.2485, 0.2671, 0.5022], ["N", 0.7804, 0.8254, 0.7154], ["O", 0.7545, 0.3549, 0.6726], ["Al", 0.371, 0.8407, 0.6145], ["La", 0.7136, 0.624, 0.8814], ["O", 0.6989, 0.8539, 0.4326], ["O", 0.1953, 0.3039, 0.653], ["N", 0.1955, 0.2033, 0.4014], ["O", 0.2179, 0.8892, 0.7611], ["O", 0.1948, 0.7025, 0.8518], ["O", 0.1603, 0.9979, 0.3354], ["N", 0.9378, 0.1509, 0.8601], ["O", 0.0972, 0.4815, 0.6539], ["N", 0.8448, 0.6325, 0.5129], ["Al", 0.6169, 0.3843, 0.401], ["La", 0.4279, 0.2684, 0.2778], ["La", 0.8856, 0.8406, 0.6348], ["La", 0.4687, 0.4788, 0.806], ["O", 0.6072, 0.4232, 0.5443], ["O", 0.5627, 0.9614, 0.488], ["La", 0.123, 0.5796, 0.2693], ["O", 0.9629, 0.9449, 0.4334], ["N", 0.9408, 0.807, 0.2695], ["O", 0.4748, 0.3232, 0.3647], ["O", 0.536, 0.1804, 0.7458], ["O", 0.3013, 0.0784, 0.227], ["La", 0.7961, 0.576, 0.2834], ["O", 0.4687, 0.6357, 0.7498], ["Al", 0.6759, 0.5487, 0.5015], ["Al", 0.3334, 0.3764, 0.6133], ["La", 0.5361, 0.0779, 0.3804], ["O", 0.0855, 0.0, 0.7736], ["La", 0.6112, 0.5845, 0.693], ["La", 0.2312, 0.0218, 0.5923], ["La", 0.3403, 0.821, 0.4862], ["Al", 0.0065, 0.7151, 0.5365], ["Al", 0.1607, 0.9745, 0.7181], ["La", 0.5486, 0.1603, 0.6541], ["La", 0.2599, 0.4904, 0.7089], ["La", 0.0663, 0.52, 0.8102], ["Al", 0.3886, 0.2012, 0.86], ["H", 0.2201, 0.0717, 0.2321], ["H", 0.3212, 0.4984, 0.2175], ["H", 0.9455, 0.8455, 0.2344], ["H", 0.5884, 0.4661, 0.2028], ["H", 0.3822, 0.3603, 0.9137], ["H", 0.1828, 0.0978, 0.9199], ["H", 0.5246, 0.9043, 0.9091], ["H", 0.6181, 0.3251, 0.8744]]}, "definitions": "The barrier for holes is the channel's valence edge less the insulator's, and that for electrons is the insulator's conduction edge less the channel's. By our own rule, the glass's valence edge passes over one filled level for every 20 anions, which in oxides usually puts it 0.2 to 0.7 eV under the highest, and with nitrogen can put it further. Its conduction edge passes over up to as many empty levels that are spread over fewer than ten atoms.", "notes_on_the_results": {"why_null": "Most of this design's stacks have no gap, so charge can cross their interfaces and pin the line-up. The mean barriers are left null, as are those of each stack with no gap."}, "run_times": ["r²SCAN and HSE06 on the channel in our DFT code, 2 runs (3 to 12 atoms): 17 to 235 s each on 16 vCPUs (AMD EPYC, Intel Xeon).", "melt, quench and vibrations of the glass with PET-MAD, 6 runs (99 atoms): 1,739 to 2,345 s each on 4 vCPUs (AMD EPYC).", "r²SCAN relaxation of the glass in our DFT code, 6 runs (99 atoms): 188 to 431 s each on 16 vCPUs (AMD EPYC).", "levels of the glass in our DFT code, once with HSE06 and twice with dielectric-dependent PBE0, 6 runs (99 atoms): 230 to 363 s each on 16 vCPUs (AMD EPYC).", "melt and quench of the film with PET-MAD, 16 runs (150 atoms): 1,892 to 2,724 s each on 4 vCPUs (AMD EPYC).", "relaxation of the sheet on the film with PET-MAD and D3, 16 runs (186 atoms): 389 to 907 s each on 4 vCPUs (AMD EPYC).", "r²SCAN+rVV10 relaxation of the stack in our DFT code, 16 runs (186 atoms): 154 to 288 s each on 16 vCPUs (AMD EPYC, Intel Xeon)."]}